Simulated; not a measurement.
{"property": "capture of carriers at a defect's level", "host": "β-Ga₂O₃", "formula": "Ga2O3", "space_group": "C2/m", "defect": "Ge on a site of Ga next to an interstitial O", "symbol": "Ge_Ga–O_i", "level": "(+1/0)", "lies_on": "site 1 of Ga's 2 kinds (4 O at a mean 1.84 Å in the crystal)", "method": "Every value is calculated by DFT, and not measured, in our plane-wave PAW DFT code. Each is under its method's name: the screened hybrid HSE06; DD-r²SCAN, which is r²SCAN with a share of 1/ε∞ = 0.265 of unscreened exact exchange; the middle-range hybrid HISS; or plain r²SCAN, whose gap is too narrow. The cell has 170 sites, on r²SCAN's lattice, with one mean-value k-point and smooth cutoffs centred on 510 eV (HSE06 and HISS) and 540 eV (DD-r²SCAN and r²SCAN). Each charge's start came from a search of many sites, shapes and spins in r²SCAN and HSE06, on an earlier build. HSE06 relaxed those starts. To find two states that a downhill path joins, one charge's structure is then given the other charge and relaxed. Each method relaxed both states at those spins, and followed each along the line through the minima, with closed shells kept unpolarised. Lower electronic states were searched for at both minima's structures, and not at the other points. The points take a looser SCF tolerance than the default, which moved a test's energy by under 0.2 meV. Where the carrier leaves its orbital on the defect, the difference of the two curves is extended as a straight line. Levels have Kumagai and Oba's correction (Phys. Rev. B 89, 195205), and count from that method's own band edges. The ions beyond the cell are added, as a second vibration that a point charge displaces, to the relaxation energies, Huang–Rhys factors, light, barriers and cross-sections. Cross-sections follow Alkauskas, Yan and Van de Walle (Phys. Rev. B 90, 075202), on each method's anharmonic curves. All take HSE06's electron–phonon coupling with the bands within 26 meV of the edge, uncorrected for the cell's charge, and a point charge's Sommerfeld factor at HSE06's harmonic mean mass. That analysis is by our own code. There is no spin–orbit coupling, dispersion term, vibrational entropy or narrowing of the gap by vibrations.", "lab_check": {"result": "This kind missed most of the marks that were set before it was compared with measurements. Only its levels passed. The figures are HSE06's, mostly for Si, Ge and GaN, and no gate oxide or silicon nitride was checked.", "levels": "Passed in HSE06 and DD-r²SCAN, and missed in the other two. 55 of 57 were found, and missed by 0.13 eV on average (10% of the gap), and by up to 0.67. DD-r²SCAN's missed by 0.13, HISS's by 0.18 and r²SCAN's by 0.28. Differences within a host missed by 0.14 eV, which is 90% of their mean size, though those over 0.2 eV had the right sign in 93% of pairs. The only three in oxides (Ga₂O₃ and ZnO) were all about 0.4 eV too shallow (34 to 71% of their depth). HSE06's gaps of GaN and AlN are 8% too narrow, and the other hybrids' 5 to 16% too wide. Oxides' gaps may be further off.", "relaxation_energies": "Missed. 20 were too large by 0.17 eV on average (53% of the measured mean), as an offset and not a factor, and the other hybrids' were larger still. In GaN about 0.07 eV of that comes from how the measured ones are defined. Changes within a host were good to 28%, and those over 0.1 eV had the right sign in 96% of pairs. Ten phonon energies were 37% too low, largely as they leave out the ions beyond the cell.", "light": "Missed. All 16 energies were too low, by 0.45 eV on average (17%; DD-r²SCAN's missed by 12% and HISS's by 11%) and by up to 1.3 in ZnO, though changes over 0.2 eV within a host all had the right sign. Ten widths in GaN were within 11% on average, but their order was unreliable.", "cross_sections": "Missed badly. 30 of 44 got a value. The 16 that release under three times their relaxation energy were off by a median factor of 10, and by up to 10⁵. The other 14 were off by a median factor of about 6,000, and by up to 10¹⁰ or more, nearly all too low, as were all 7 at attractive centres.", "barriers": "Missed. The cross-sections' own had a value for only 11, which missed by 0.02 eV on average, or as much as their size. Of the 16 classical barriers on the curves, 8 were under 0.1 eV, and the rest were 0.12 to 2.3 eV. So a high barrier or a small cross-section here doesn't show that the real capture is slow."}, "known_error": "A random sample, of 69 levels of 25 defects, was repeated in HSE06 in a cell about twice as large, at one k-point. In gaps over 2 eV the levels moved by 0.3% of the gap on average, the relaxation energies by 1.5% of their mean and the barriers by 5% of theirs. In narrower gaps those were 1.3%, 7% and 27%, the last mostly in a few cases. Cross-sections typically moved under twofold, but at worst by over 10⁵ (in Ge). By the later, fuller set of those repeats, about one in nine distances between the minima, and one in seven Huang–Rhys factors, moved by 10% or more. Searching 26 crossings in all coordinates changed their barriers by about 20% of their mean, and lowered 5 by over 0.1 eV. In a small cell, VASP's HSE06 repeated 172 sums of the two relaxation energies to 0.3% of their mean in the wider gaps, and to 0.5% in the narrower. In one more it ended in another electronic state, and was 55% higher. A barrier that rests on an extended curve is rough. Searching 61 defects again, with three times the random moves, found a lower state at 7 of their 183 stable charges (4%).", "definitions": "Q is the mass-weighted distance along the straight line from the higher charge's minimum (x = 0) to the lower's (x = 1). A charge's relaxation energy is its energy at the other's structure above its own minimum. Its phonon energy is from the cell's curvature along Q about that minimum, and its Huang–Rhys factor counts the phonons in its relaxation. A barrier on the curves is the least classical energy at which the two states meet, with the carrier at its band's edge. Tunnelling or a crossing off the line can make a real activation energy far lower, and a repulsive centre's field adds to it. Marcus's is (released − λ)²/4λ, for the mean relaxation energy λ, where the two are within twofold. A capture is inverted if it releases more than the final charge's relaxation energy. Light's energies are vertical ones, between the level and that band's edge. They're given where they lie in the gap and both charges keep the carrier on the defect, and don't show that it glows. A width is at half height, for a Gaussian. It takes one vibration along the line for all those in the cell, and so is narrower than they would give wherever soft and stiff ones both take part. A cross-section is for direct capture by many phonons alone, into one final structure, and is the coefficient over √(3kT/m), with the density-of-states mass. It leaves out capture through excited or hydrogen-like states, other vibrations, Auger capture and light, so a real one can be far larger. The carrier is taken to be in its band, though many oxides trap holes by themselves. A host's atom between the sites, with an empty site beside it, has sometimes just swung aside by about 1 Å, with its bonds whole. A small v is a vacancy.", "notes_with_values_in_HSE06_unless_they_name_another_method": ["In this host HSE06 traps a hole with no defect, about 0.24 eV from its band's edge. So a defect binds one only by as much as its level is deeper than that.", "Some of these results are doubtful; see the notes after them."], "band_gap_eV": {"HSE06": 4.21, "DD-r²SCAN": 5.54, "HISS": 5.39, "r²SCAN": 3.02}, "level_above_valence_band_eV": {"HSE06": 2.81, "DD-r²SCAN": 3.35, "HISS": 3.52, "r²SCAN": 1.69}, "distance_between_the_minima_u½Å": {"HSE06": 2.82, "DD-r²SCAN": 2.95, "HISS": 3.01, "r²SCAN": 2.8}, "longest_move_of_an_atom_Å": {"HSE06": 0.38, "DD-r²SCAN": 0.39, "HISS": 0.4, "r²SCAN": 0.37}, "part_of_each_relaxation_energy_from_ions_beyond_the_cell_eV": 0.3, "states": [{"charge": 1, "net_spin_μB": 0, "structure_in_HSE06": "One Ge lies on a 4-fold site of Ga, with 5 O at 1.77 to 2.05 Å. One O lies between the sites, with 1 O at 1.42 Å, 1 Ge at 2.05 Å and 1 Ga at 2.11 Å. Those two atoms are 2.05 Å apart.", "relaxation_energy_eV": {"HSE06": 2.88, "DD-r²SCAN": 3.16, "HISS": 3.51, "r²SCAN": 2.12}, "phonon_energy_meV": {"HSE06": 81, "DD-r²SCAN": 82, "HISS": 86, "r²SCAN": 74}, "Huang_Rhys_factor": {"HSE06": 36.0, "DD-r²SCAN": 39.0, "HISS": 41.0, "r²SCAN": 28.0}}, {"charge": 0, "net_spin_μB": 1, "structure_in_HSE06": "One Ge lies on a 4-fold site of Ga, with 5 O at 1.79 to 1.88 Å. One O lies between the sites, with 1 Ge at 1.88 Å, 2 Ga at 1.99 to 2.58 Å and 5 O at 2.00 to 2.53 Å. Those two atoms are 1.88 Å apart.", "relaxation_is_a_rough_one_from_an_extended_curve_in": "HSE06, DD-r²SCAN, HISS and r²SCAN", "relaxation_energy_eV": {"HSE06": 3.42, "DD-r²SCAN": 4.25, "HISS": 4.5, "r²SCAN": 2.99}, "phonon_energy_meV": {"HSE06": 51, "DD-r²SCAN": 48, "HISS": 48, "r²SCAN": 49}, "Huang_Rhys_factor": {"HSE06": 65.0, "DD-r²SCAN": 86.0, "HISS": 92.0, "r²SCAN": 59.0}}], "electron_capture": {"reaction": "Ge_Ga–O_i(+1) + e⁻ → Ge_Ga–O_i(0)", "centre": "attractive", "energy_released_eV": {"HSE06": 1.4, "DD-r²SCAN": 2.19, "HISS": 1.88, "r²SCAN": 1.33}, "barrier_rests_on_an_extended_curve_in": "HSE06, DD-r²SCAN and r²SCAN", "barrier_on_the_curves_eV": {"HSE06": "0.1 to 0.4, by where the extension begins", "r²SCAN": "0.0 to 0.3, by where the extension begins"}, "Marcus's_barrier_eV": {"HSE06": 0.24, "DD-r²SCAN": 0.16, "HISS": 0.28, "r²SCAN": 0.15}, "absorbed_light_that_frees_the_carrier_eV": {"DD-r²SCAN": 5.35, "HISS": 5.38}, "doubts_on_the_cross_section": "An attractive centre often captures much faster through its hydrogen-like states.", "direct_multiphonon_cross_section_at_300_K_cm²": {"DD-r²SCAN": 1.5e-18, "HISS": 1.9e-20}, "its_range_among_the_hybrids_in_decades": 1.9, "in_HSE06": {"coupling_eV_per_u½Å": 0.011, "coupling_taken_at": "Ge_Ga–O_i(0)", "Sommerfeld_factor_at_300_K": 7.7}}, "hole_capture": {"reaction": "Ge_Ga–O_i(0) + h⁺ → Ge_Ga–O_i(+1)", "centre": "neutral", "energy_released_eV": {"HSE06": 2.81, "DD-r²SCAN": 3.35, "HISS": 3.52, "r²SCAN": 1.69}, "barrier_on_the_curves_eV": {"HSE06": 0.0, "DD-r²SCAN": 0.01, "HISS": 0.0, "r²SCAN": 0.06}, "Marcus's_barrier_eV": {"HSE06": 0.01, "DD-r²SCAN": 0.01, "HISS": 0.01, "r²SCAN": 0.07}, "emitted_light_eV": {"DD-r²SCAN": 0.19}, "no_cross_section": "No usable electron–phonon coupling was obtained."}, "agreement_between_methods": {"the_level_lies": {"in the gap's upper half": "HSE06, DD-r²SCAN, HISS and r²SCAN"}, "the_lower_barrier_on_the_curves_is": {"the hole's": "DD-r²SCAN and HISS"}, "the_electron's_capture_is": {"not inverted": "HSE06, DD-r²SCAN, HISS and r²SCAN"}, "the_hole's_capture_is": {"not inverted": "HSE06 and r²SCAN", "inverted": "DD-r²SCAN and HISS"}, "range_of_λ_among_the_hybrids_as_percent_of_its_mean": 24}, "atoms_in_HSE06": {"orbital_that_takes_the_carrier": "By Löwdin's projections at x = 0.5 and one k-point, which can make like atoms differ, it has 47% on O1 (mostly p) and 38% on O2 (mostly p), and 1% on the half of the atoms that is furthest from the defect.", "bonds_and_near_distances_that_change_most_Å_from_+1_to_0": ["O2–O1 1.422 → 2.005", "Ga3–O2 2.125 → 1.949", "Ge1–O1 2.045 → 1.876", "Ga4–O2 2.075 → 1.937", "Ga1–O1 2.113 → 1.987", "Ga2–O2 1.987 → 1.862"], "columns": "atom | place at x = 0, in Å from the defect's middle | move to x = 1, in Å | moments at x = 0 and 1, in μB | Bader charges likewise", "nearest_atoms": ["Ge1 | 0.66 0.72 0.29 | 0.01 -0.05 0.00 | 0.00 0.01 | 2.54 2.55", "O1 | -0.66 -0.72 -0.29 | 0.20 0.02 -0.01 | 0.00 0.57 | -0.69 -0.95", "O2 | -2.08 -0.69 -0.15 | -0.38 -0.03 0.07 | 0.00 0.31 | -0.76 -1.14", "O3 | 0.59 0.89 -1.47 | 0.08 0.03 -0.02 | 0.00 0.02 | -1.32 -1.32", "O4 | 1.72 -0.67 0.63 | 0.09 0.00 0.04 | 0.00 0.03 | -1.32 -1.33", "O5 | -0.52 0.87 1.66 | 0.01 0.00 0.01 | 0.00 0.00 | -1.33 -1.34", "O6 | 1.69 2.19 0.64 | 0.00 -0.01 0.01 | 0.00 0.00 | -1.33 -1.33", "Ga1 | 0.68 -2.23 0.31 | 0.01 0.04 0.00 | 0.00 0.01 | 2.02 2.02", "O7 | 0.59 -2.34 -1.52 | 0.04 -0.03 -0.01 | 0.00 0.02 | -1.33 -1.33", "Ga2 | -2.57 -0.71 -2.08 | 0.04 0.00 0.13 | 0.00 0.00 | 1.98 1.99", "Ga3 | -2.46 -2.34 1.14 | -0.01 0.05 -0.07 | 0.00 0.00 | 2.04 2.05", "Ga4 | -2.48 0.90 1.12 | -0.01 -0.06 -0.06 | 0.00 0.00 | 2.05 2.05"]}, "curves_in_HSE06": {"columns": "x | Q in u½Å | the cell's energy in eV above its own minimum, of Ge_Ga–O_i(+1) | of Ge_Ga–O_i(0). Brackets mark a point that the curve leaves out, as one charge's electrons are changing their state there or before it, and a dash one that wasn't obtained.", "points": ["-0.51 | -1.43 | 2.659 | (4.436)", "-0.40 | -1.13 | 1.446 | (3.225)", "-0.28 | -0.79 | 0.633 | (2.412)", "-0.18 | -0.51 | 0.233 | (2.013)", "0.00 | 0.00 | 0.000 | (1.778)", "0.25 | 0.70 | 0.302 | (1.899)", "0.50 | 1.41 | 0.979 | 0.780", "0.75 | 2.11 | 1.792 | 0.171", "1.00 | 2.82 | 2.586 | 0.000", "1.22 | 3.44 | 3.206 | 0.105", "1.53 | 4.32 | (3.982) | 0.554", "1.88 | 5.30 | (4.808) | 1.375", "2.25 | 6.34 | – | 2.602"]}, "host_crystal": {"primitive_cell_Å": ["0.0000 3.0398 0.0000", "-1.3888 0.0000 5.6410", "6.1283 -1.5199 0.0022"], "supercell_matrix": [[-2, -2, -1], [-4, 1, 0], [1, -1, -2]], "nearest_image_Å": 12.6, "means_over_directions_in_r²SCAN": {"optical_permittivity": 3.78, "static_permittivity": 11.0, "mean_longitudinal_optical_phonon_meV": 80}, "masses_of_one_band_and_valley_in_HSE06": {"electron": {"density_of_states": 0.27, "harmonic_mean": 0.27}, "hole": {"density_of_states": 3.7, "harmonic_mean": 3.6}}}, "notes_on_the_results": {"notes_with_values_in_HSE06_unless_they_name_another_method": ["This Ge_Ga–O_i(+1) lies 0.16 eV above the lowest that was found at that charge, which lies on site 2 of Ga's 2 kinds (6 O at a mean 2.00 Å in the crystal). The level between the two charges' lowest states, which needs a change of site, is at 2.97 eV from the valence band's edge.", "At the other charge's structure Ge_Ga–O_i(+1) has a lower electronic state than the one whose values are given: by 0.25 eV in HSE06 (net spin 0 μB), 0.57 eV in DD-r²SCAN (net spin 0 μB), 0.56 eV in HISS (net spin 0 μB) and 0.13 eV in r²SCAN (net spin 2 μB).", "Ge_Ga–O_i(0) is never the lowest charge (a negative U), by at least 0.28 eV: +1 and -1 are equal at 2.69 eV from the valence band's edge, though their lowest states and its own aren't all on one kind of site."]}, "run_times": ["HSE06 relaxation and search for lower electronic states in our DFT code, 4 runs (171 atoms): 21 to 28 s each on one H100.", "HSE06 in our DFT code: both charges' relaxations, the points of both curves, and the searches for lower electronic states (171 atoms): 219 s on one H100.", "HSE06 relaxation of the perfect supercell, and band edges in the primitive cell, in our DFT code (170 atoms): 19 s on one H200.", "HSE06 electron–phonon couplings with the band edges in our DFT code (171 atoms): 116 s on one H100.", "DD-r²SCAN in our DFT code: both charges' relaxations, the points of both curves, and the searches for lower electronic states (171 atoms): 313 s on one H100.", "DD-r²SCAN relaxation of the perfect supercell, and band edges in the primitive cell, in our DFT code (170 atoms): 17 s on one H200.", "HISS in our DFT code: both charges' relaxations, the points of both curves, and the searches for lower electronic states (171 atoms): 290 s on one H100.", "HISS relaxation of the perfect supercell, and band edges in the primitive cell, in our DFT code (170 atoms): 51 s on one H200.", "r²SCAN in our DFT code: both charges' relaxations, the points of both curves, and the searches for lower electronic states (171 atoms): 2,275 s on 32 vCPUs (Intel Xeon Platinum 8375C).", "r²SCAN relaxation of the perfect supercell, and band edges in the primitive cell, in our DFT code (170 atoms): 20 s on 32 vCPUs (AMD EPYC)."]}